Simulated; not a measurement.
{"formula": "Y4Mo4O11", "space_group": "Pbam", "property": "a calculation that gave no result", "of": {"calculation": "magnetocrystalline anisotropy", "settings": {"functional": "r2SCAN", "self-consistent": false}}, "method": {"name": "magnetocrystalline anisotropy, for the crystal as relaxed in r²SCAN+U (U = 2.7 eV on Mo)", "program": "dft"}, "notes": ["The remaining notes are on the crystal's structure and ground state.", "The gap in r²SCAN+U may be too narrow, but a U on Mo or W can also open a gap in a crystal that is really a metal.", "r²SCAN+U can choose the wrong magnetic order, or give one to a crystal that really has none."], "caution": "The crystal's structure or ground state is in some doubt; see the notes after the results.", "structure": {"cell": {"a": 10.779, "b": 16.025, "c": 5.792}, "sites": [["Y", "4g", 0.0804, 0.0977, 0], ["Y", "4g", 0.1785, 0.7752, 0], ["Y", "4h", 0.1015, 0.2356, 0.5], ["Y", "4h", 0.1112, 0.9207, 0.5], ["Mo", "4g", 0.0995, 0.4276, 0], ["Mo", "4h", 0.0946, 0.4329, 0.5], ["Mo", "8i", 0.1374, 0.5879, 0.2528], ["O", "4e", 0, 0, 0.2524], ["O", "4g", 0.0469, 0.6589, 0], ["O", "4g", 0.2364, 0.5205, 0], ["O", "4h", 0.0407, 0.6579, 0.5], ["O", "4h", 0.2377, 0.5198, 0.5], ["O", "8i", 0.0349, 0.8269, 0.251], ["O", "8i", 0.1946, 0.3593, 0.2585], ["O", "8i", 0.2271, 0.1748, 0.2375]], "relaxed_in": "r²SCAN+U (U = 2.7 eV on Mo)", "starting_structure": "a measured one from the Crystallography Open Database"}, "ground_state": {"method": "r²SCAN+U", "program": "dft", "energy_above_hull_meV_per_atom": 107, "magnetic_order": "antiferromagnetic"}, "notes_on_the_results": {"notes": ["The anisotropy is not settled, since in r²SCAN the moments shrink to 0.50 μB or less, from 1.46 in the ground state.", "The remaining notes are on the crystal's structure and ground state.", "The lowest calculated mixture of competing phases rests on the fitted energy of Mo, with which that metal's compounds are usually off by 0.1 eV for each of its atoms, and seldom by over 0.3. Alloys and other metal-rich compounds of Mo are left out in r²SCAN+U, and one of them might lower the mixture.", "In its magnetic order, a distortion shifts atoms by up to 0.03 Å, which is averaged out in the structure that is given.", "A U works against bonds between atoms of Mo or W, and favours moments in their place: in our tests with r²SCAN, it removed the pairs of MoO₂'s measured structure, and took the real La₂Mo₂O₇ from 9 to 67 meV per atom above the hull. Here such atoms have moments and lie near enough to bond, so those moments, the structure and any gap may be false, and the crystal may seem more stable than it is."]}, "run_times": {"this_calculation": ["r²SCAN single point with force-theorem magnetic anisotropy, stopped by an error (76 atoms, 18 k-points, spin-polarised): 25 min on 16 vCPUs (AMD EPYC).", "r²SCAN single point, 4 runs (76 atoms, spin-polarised): from 10 min (20 k-points) to 12 min (18 k-points) on 16 vCPUs (AMD EPYC), summing to 43 min.", "Together these used 18 vCPU-hours."]}}